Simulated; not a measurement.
{"step": "Rh(Me-amd)(CO)2* → Rh(CH3NC(CH3)NCH2)(CO)2* + H*", "covered_by": "Si*, 16 in the cell, or 10.2 a nm²", "abbreviations": {"Me-amd": "N,N'-dimethylacetamidinate, C4H9N2"}, "face": "Rh(111)", "about": "Part of a network of reactions for the thermal atomic layer deposition of Rh on itself. The slab was cut from the crystal at rev-vdW-DF2's lattice (a = 3.811 Å), and is 6.6 Å thick, with its lowest 50% of atoms held. In rev-vdW-DF2's tests of this slab with Cl, CO and an adatom, a finer k-mesh than the energies' moved an energy of adsorption by up to 0.01 eV (0.6%), a wider cell (where the site was the same) by 0.04 eV (2.1%), and more held layers by 0.06 eV (3.0%), where the percentages are of those energies' mean size. The clean slab has no moment in rev-vdW-DF2, but r²SCAN+rVV10 has a magnetic state that is 3 meV an atom lower, which isn't used.", "method": "Plane-wave PAW DFT in our DFT code. rev-vdW-DF2 made the structures and vibrations, from starts that learned potentials proposed, and r²SCAN+rVV10, optB88-vdW and RPBE are single points on those structures. optB88-vdW is close kin to rev-vdW-DF2, so their agreement shows little. RPBE has no dispersion, so it binds large fragments too weakly, to the slab and to each other. A star marks what is adsorbed. Energies are electronic, with no zero-point energy unless they say so. PET-MAD ran with D3 dispersion. The slab is Rh100, with its lowest 50 atoms held, in a cell of 1.57 nm² by 27.5 Å, with a dipole correction. Its k-mesh is 2×2 shifted for structures and 3×3 for energies, which are extrapolated from a Gaussian smearing of 0.2 eV. Each energy had a search for lower electronic states. rev-vdW-DF2's also tested for a magnet, and the other methods have spin only where it found one. In a bond or a structure the slab's atoms are marked (s) and the layer's (l), and z is from the slab's highest atom under the layer alone. Atoms count as bonded within 1.22 times the sum of their covalent radii plus 0.1 Å, and hollows of different stacking aren't told apart. Wavenumbers are with the slab held still, so by the reduced mass the stretch of a bond to one of its atoms is too low, by up to about half where that atom is much the lighter. The layer is held still too, so the stretch of a heavy atom's bond to one of its light atoms can be several times too low. The layer serves as the surface. Its atoms stay near their places in the lowest arrangement found in which all touch the slab, and none of the slab's moves by over about 1.8 Å. Each energy is taken against that layer alone. Whatever the equation names is added to the whole layer. Whether such a layer would form, or last at a process's temperature, isn't tested here. Each reactant and product is at its lowest found, in a cell of its own with the whole layer.", "the_layer_alone_in_rev-vdW-DF2": {"copies_by_their_bonds": {"Si to 3 Rh": 16}, "contacts_of_bonding_length_between_copies": {"Si–Si": 19}}, "search": "The learned potential PET-MAD began 18 scans and 40 guesses with the bonds half made, and refined the lowest. DFT tried 3 of its lowest paths, and a lower one may exist. Moves between sites are taken to be faster than the step.", "known_errors": ["Against 15 barriers of small molecules on Ru, Rh, Ir and NiAl, derived from measurements (three are those of functionals that match molecular beams, one of them RPBE), the mean absolute error was 0.41 eV (46% of the mean size) in rev-vdW-DF2, 0.50 (55%) in r²SCAN+rVV10, 0.35 (39%) in optB88-vdW and 0.16 (18%) in RPBE. On average rev-vdW-DF2 put the 7 from the gas 0.56 eV (77%) too low, the 5 splittings on the surface 0.29 eV (31%) too low and the 3 recombinations 0.28 eV (22%) too high. In rev-vdW-DF2, 29 differences between them of over 0.2 eV (0.87 on average) were 58% off, and 86% had the right sign. So rev-vdW-DF2 missed our pass mark (0.2 eV and 25%, with differences under 50% off and 85% right in sign). RPBE met it. Trends between faces are barely tested. No measured case had a halogen, a precursor or a large ligand, or was on Mo or a silicide.", "In all 26 whole reactions that were checked against tabulated enthalpies (of metal halides, carbonyls and RuO₄), all four methods put the way from the gaseous precursor to the film too far uphill, by a mean 1.6 to 1.9 eV a molecule (47% to 57% of the mean size). Their spread doesn't show this error, and how it's shared among the steps is unknown.", "That check is of clean faces. Among spectators only two values were checked, water's binding among O on Ru and CO's barrier to burning among O on Rh (with 0.44 of a layer, against the measured 0.5), and the mean absolute error was 0.18 eV (20% of the mean size) in rev-vdW-DF2, 0.33 (37%) in r²SCAN+rVV10, 0.18 (21%) in optB88-vdW and 0.27 (30%) in RPBE. These are too few for a pass.", "A lower arrangement may exist. A fragment that is no step's reactant has seldom had such a start.", "Of 161 random states and tops on covered faces, a search twice as long from another seed found one lower by over 0.1 eV for 29 (18%), by 1.12 eV at most, and only a higher one for 25. It found one for 1 of the 2 that had none.", "In 14 random cases with no spin in the narrower cells, VASP's r²SCAN+rVV10 gave the saddles' heights over their two ends within 0.008 eV of this program's on average (1.0% of their mean size), and 0.04 eV at worst."], "outcome": "The top is a saddle that was converged on DFT's forces, with a negative curvature along its mode. DFT relaxations from its two sides gave the structures before and after it. Those could stop at 0.05 eV/Å, so either may be a shelf and no true minimum.", "top_above_the_reactants_eV": {"covered": {"rev-vdW-DF2": 1.41, "r²SCAN+rVV10": 1.58, "optB88-vdW": 1.4, "RPBE": 1.56, "range": "0.18 eV, 12% of their mean size (0.18 eV without RPBE)"}, "clean": {"rev-vdW-DF2": 0.7, "r²SCAN+rVV10": 0.82, "optB88-vdW": 0.71, "RPBE": 0.42}}, "top_above_the_free_molecule_eV": {"covered": {"rev-vdW-DF2": -2.05, "r²SCAN+rVV10": -2.58, "optB88-vdW": -2.07, "RPBE": -0.22, "range": "2.36 eV, 136% of their mean size (0.53 eV without RPBE)", "signs": "agree"}, "clean": {"rev-vdW-DF2": -2.86, "r²SCAN+rVV10": -3.4, "optB88-vdW": -2.8, "RPBE": -0.56}}, "rise_of_the_top_from_the_clean_face_eV": {"rev-vdW-DF2": 0.81, "r²SCAN+rVV10": 0.82, "optB88-vdW": 0.73, "RPBE": 0.34, "range": "0.48 eV, 71% of their mean size (0.09 eV without RPBE)", "signs": "agree"}, "rates": {"about": "By transition-state theory, at kT/h over the highest in free energy of the top and the two sides, with no tunnelling, diffusion or count of equivalent paths. Where two fragments meet, a constant is per site, and is to be multiplied by both coverages. The adsorbate's atoms vibrate harmonically on a rigid slab, with imaginary modes and those under 50 cm⁻¹ raised to that, which understates the entropy of what is loosely bound. They leave out the layer's own vibrations and the entropy of its arrangements. The products apart have no energy here, so no rise to them is counted.", "°C": [200, 300, 400], "forward": {"rev-vdW-DF2_zero_point_change_to_the_top_eV": -0.18, "rev-vdW-DF2_prefactor_over_the_top_at_300_°C_per_s": "3.3e+12", "log10_rate_constant_per_s": {"rev-vdW-DF2": [-0.6, 1.7, 3.4], "r²SCAN+rVV10": [-2.5, 0.2, 2.1], "optB88-vdW": [-0.5, 1.8, 3.5], "RPBE": [-2.2, 0.4, 2.3], "range": [2.0, 1.6, 1.4], "range_without_RPBE": [2.0, 1.6, 1.4]}}, "from_the_gas": {"about": "Of an ideal gas that is trapped at every collision, and then either leaves or takes this step, on 15 sites a nm².", "collisions_per_site_and_s_at_10_Pa": [5200.0, 4700.0, 4300.0], "log10_chance_per_collision": {"rev-vdW-DF2": [0.0, 0.0, 0.0], "r²SCAN+rVV10": [0.0, 0.0, 0.0], "optB88-vdW": [0.0, 0.0, 0.0], "RPBE": [-3.5, -4.0, -4.3], "range": [3.5, 4.0, 4.3], "range_without_RPBE": [0.0, 0.0, 0.0]}}}, "in_rev-vdW-DF2": {"apart": {"Rh(Me-amd)(CO)2*": "Rh to 3 Si; N to 1 Si"}, "along_the_path": {"before": {"eV_against_the_top_on_the_structures_mesh": -1.25, "parting_C2–H5_Å": 1.1, "bonded": "Rh to 3 Si; N to 1 Si"}, "top": {"eV_against_the_top_on_the_structures_mesh": 0.0, "parting_C2–H5_Å": 1.83, "bonded": "Rh to 3 Si; H to 1 Si; N to 1 Si"}, "after": {"eV_against_the_top_on_the_structures_mesh": -0.24, "parting_C2–H5_Å": 2.93, "bonded": "Rh to 3 Si; H to 1 Si; N to 1 Si"}}, "at_the_top": {"bonds_to_the_slab_Å": {"Rh1–Si(l)": [2.4, 2.41, 2.51], "H5–Si(l)": [1.59], "N6–Si(l)": [1.96]}, "own_bonds_Å": {"C2–N6": 1.34, "N6–C7": 1.41, "C7–C8": 1.5, "Rh1–N12": 2.21, "C7–N12": 1.3, "N12–C13": 1.46, "Rh1–C17": 1.95, "C17–O18": 1.15, "Rh1–C19": 1.95, "C19–O20": 1.15}, "bader_charge_e": -1.15, "bader_charges_e": {"Rh1": -0.04, "C2": 0.46, "N6": -1.37, "C7": 0.96, "C8": 0.01, "N12": -1.1, "C13": 0.33, "C17": 0.98, "O18": -1.11, "C19": 0.97, "O20": -1.11}, "work_function_eV": {"the_layer_alone": 5.13, "with_it": 4.04}, "wavenumbers_cm-1": "684i 44 49 55 68 72 92 93 104 124 153 180 186 215 223 233 266 332 350 368 377 386 395 397 427 442 518 548 600 646 732 792 932 966 997 1053 1071 1114 1147 1250 1294 1353 1385 1406 1421 1431 1440 1449 1500 1559 1998 2023 2916 2922 2972 2985 3011 3049 3064 3111", "structure_Å": "Rh1 0.00 0.00 3.54; C2 4.16 -0.86 3.82; H3 4.58 -0.78 4.82; H4 4.26 -1.80 3.29; H5 5.80 -0.51 3.09; N6 3.12 -0.08 3.48; C7 2.80 1.01 4.31; C8 3.89 1.70 5.08; H9 3.89 1.34 6.13; H10 4.87 1.50 4.63; H11 3.73 2.78 5.09; N12 1.53 1.30 4.44; C13 1.16 2.48 5.22; H14 1.45 2.37 6.28; H15 0.08 2.63 5.16; H16 1.65 3.39 4.82; C17 -1.59 0.64 4.48; O18 -2.56 0.95 5.01; C19 0.29 -1.73 4.38; O20 0.40 -2.78 4.82; Si(l) -0.04 1.53 1.67; Si(l) 1.92 -0.45 1.98; Si(l) -1.21 -0.92 1.68; Si(l) 6.55 -0.76 1.71"}}, "notes": ["Rh(Me-amd)(CO)2* is bound differently on the clean face (Rh to 3 Rh; N to 1 Rh; C to 3 Rh; C to 1 Rh), so the two faces' values are of unlike states.", "The two faces' tops are bound in unlike ways, so their difference includes a change of path."], "doubts": ["Some of these results are doubtful; see the notes after them."], "notes_on_the_results": {"doubts": ["Rh(Me-amd)(CO)2* moves an atom of the slab or the layer by 1.33 Å, so it doesn't simply lie on the face as that was cut.", "Rh(Me-amd)(CO)2* on the clean face has a ligand that touches its Rh only by another atom than the usual C, which is 2.60 Å away."]}, "run_times": ["a search for a fragment's layers with the learned potential PET-MAD (133 atoms): 6,800 s on 16 vCPUs (Intel Xeon).", "anneals by molecular dynamics, and relaxations with a learned potential, and not DFT (116 atoms): 136 s on one shared H100.", "relaxations with a learned potential, and not DFT (116 atoms): 2 s on one shared H100.", "rev-vdW-DF2 relaxation of a slab in our DFT code, 5 runs (116 atoms): 105 to 153 s each on 16 vCPUs (AMD EPYC, Intel Xeon).", "rev-vdW-DF2 single point on a slab in our DFT code, with a search for lower electronic states, 3 runs (116 atoms): 72 to 1,750 s each on 16 vCPUs (AMD EPYC, Intel Xeon).", "a search for a fragment's poses with the learned potential PET-MAD (136 atoms): 2,853 s on 16 vCPUs (Intel Xeon).", "a search for a step's saddles with the learned potential PET-MAD (136 atoms): 2,065 s on 16 vCPUs (AMD EPYC).", "rev-vdW-DF2 search for a saddle and its ends in our DFT code, with the learned potential PET-MAD choosing the steps (136 atoms): 9,538 s on 16 vCPUs (AMD EPYC).", "r²SCAN+rVV10 single point on a slab in our DFT code, with a search for lower electronic states, 2 runs (116 to 136 atoms): 449 to 1,183 s each on 16 vCPUs (AMD EPYC, Intel Xeon).", "optB88-vdW single point on a slab in our DFT code, with a search for lower electronic states, 2 runs (116 to 136 atoms): 114 to 141 s each on 16 vCPUs (AMD EPYC, Intel Xeon).", "RPBE single point on a slab in our DFT code, with a search for lower electronic states, 2 runs (116 to 136 atoms): 300 to 378 s each on 16 vCPUs (Intel Xeon).", "a run of our DFT code that needed more memory (136 atoms): 510 s on 16 vCPUs (Intel Xeon).", "rev-vdW-DF2 single point on a slab in our DFT code, with a search for lower electronic states (136 atoms): 649 s on 32 vCPUs (AMD EPYC).", "rev-vdW-DF2 force constants of an adsorbate by finite differences in our DFT code, 4 runs (136 atoms): 1,370 to 1,899 s each on 16 vCPUs (AMD EPYC, Intel Xeon)."]}